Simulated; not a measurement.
{"formula": "Rb4K3F8", "space_group": "C2/m", "property": "band gap", "method": {"name": "HSE06, without phonons or spin–orbit coupling", "program": "dft", "known_error": "In our tests HSE06 and r²SCAN disagreed on which magnets are half-metals, as on Co₂MnSi and Co₂FeSi, and we have no test of one spin's gap against measurement."}, "notes": ["HSE06 exaggerates a metal's splitting of the spins, and can make a half-metal of one that really has no such gap, or no moments.", "The calculation keeps the crystal's symmetry, so it could miss a gap that needs orbitals or charges to order, or atoms to pair.", "The remaining notes are on the crystal's structure and ground state.", "r²SCAN can give a metal moments that are too large, or that the real one lacks, and can choose the wrong order."], "caution": "The crystal's structure or ground state is in some doubt; see the notes after the results.", "structure": {"cell": {"a": 11.047, "b": 11.068, "c": 7.763, "beta": 134.59}, "sites": [["Rb", "2a", 0, 0, 0], ["Rb", "2d", 0, 0.5, 0.5], ["Rb", "4e", 0.25, 0.25, 0], ["K", "2b", 0, 0.5, 0], ["K", "4f", 0.25, 0.25, 0.5], ["F", "4g", 0, 0.2547, 0], ["F", "4h", 0, 0.2623, 0.5], ["F", "4i", 0.2666, 0, 0.5107], ["F", "4i", 0.2688, 0, 0.0254]], "relaxed_in": "r²SCAN", "starting_structure": "a calculated one from the Alexandria database"}, "values": {"band_gap_eV": 0.0, "gap_of_one_spin_eV": 7.76, "sizes_of_the_largest_moments_within_atomic_spheres_μB": {"F": 0.19}}, "ground_state": {"method": "r²SCAN", "program": "dft", "energy_above_hull_meV_per_atom": 83, "band_gap_eV": 0.0, "magnetic_order": "ferromagnetic", "kind_of_order_is_decided_in_this_method": false}, "notes_on_the_results": {"notes": ["It is a half-metal in HSE06: the majority spin has a gap of 7.76 eV, with the Fermi level about 0.4 eV above the gap's lower edge.", "In r²SCAN it is a half-metal too.", "The remaining notes are on the crystal's structure and ground state.", "The magnetic order is undecided, since the lowest states are too close to rank with confidence.", "The crystal's carriers and moments are those of holes in its anions' p bands. A functional without exact exchange spreads such holes too far, and so can a hybrid on the same symmetric structure. A real crystal would probably trap them, on single anions or in bonds between two, and not be a magnetic metal."]}, "run_times": {"this_property": ["HSE06 single point with band energies (15 atoms, 48 k-points, bands at 9 k-points, spin-polarised): 2.5 min on 16 vCPUs (Intel Xeon)."]}}